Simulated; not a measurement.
{"formula": "FeRh4Ga3", "space_group": "P4/mmm", "property": "magnetic ground state among collinear orders", "method": {"name": "r²SCAN", "program": "dft", "known_error": "On metals of V to Ni other than oxides and halides in our tests, it told rightly whether a magnet has a net moment or is an antiferromagnet in 82 of 96, made strong magnets' net moments 14% too large on average, and gave moments to 13 of 22 that have no magnetic order. Its competing phases and elements may have used any of our builds. Put on one zero, their energies agreed within 0.13 meV per atom in nine of ten, but about one magnetic run in fifty ended in another state."}, "notes": ["The moments are spins alone, and a site's is that within a sphere whose radius is about 0.4 of its atom's shortest bond.", "Plain r²SCAN's moments in the antiferromagnetic metals that we tested were about right where the measured ones are large, but 1 to 2 μB too high where those are about 2 μB or less. Plain r²SCAN also gives moments, small or large, to many metals that have no magnetic order."], "caution": "Some of these results are doubtful; see the notes after them.", "structure": {"cell": {"a": 4.24, "c": 5.987}, "sites": [["Fe", "1a", 0, 0, 0], ["Rh", "4i", 0, 0.5, 0.2509], ["Ga", "1b", 0, 0, 0.5], ["Ga", "1c", 0.5, 0.5, 0], ["Ga", "1d", 0.5, 0.5, 0.5]], "relaxed_in": "r²SCAN", "starting_structure": "a calculated one from the Alexandria database"}, "values": {"magnetic_order": "antiferromagnetic", "kind_of_order_is_decided_in_this_method": true, "net_moment_μB_per_formula_unit": 0.0, "site_moments_μB": {"Fe": [3.4, -3.4], "Rh": [0.3, -0.3]}, "list_of_orders": [{"order": "the ground state's order (spins opposed in none of the Fe–Fe pairs at 4.25 Å, all at 5.96 Å and none at 6.01 Å)", "energy_meV_per_magnetic_atom": -7.3}, {"order": "spins opposed in none of the Fe–Fe pairs at 4.25 Å, half at 5.96 Å and none at 6.01 Å", "energy_meV_per_magnetic_atom": -5.5}, {"order": "parallel spins", "energy_meV_per_magnetic_atom": 0}, {"order": "spins opposed in 1/4 of the Fe–Fe pairs at 4.25 Å, none at 5.96 Å and half at 6.01 Å", "energy_meV_per_magnetic_atom": 3.3}, {"order": "spins opposed in all of the Fe–Fe pairs at 4.25 Å, all at 5.96 Å and none at 6.01 Å", "energy_meV_per_magnetic_atom": 46}]}, "ground_state": {"method": "r²SCAN", "program": "dft", "energy_above_hull_meV_per_atom": 0}, "notes_on_the_results": {"notes": ["By their coarse meshes of k-points, the list's energies can be several meV off.", "Spins are parallel out to 4.24 Å, and opposed in 1/3 of the Fe–Fe pairs at 5.99 Å and in all at 7.34 Å. The spins form alternating (001) layers, 6.0 Å apart.", "This is the lowest state found from nine collinear starts. The list's distances and energies, per Fe, are from rougher runs with fewer k-points, on the structure relaxed from parallel spins. With the two compared states relaxed and with the full k-points, this state lies 24 meV per Fe below parallel spins. The list leaves out further states, from +53 up."]}}